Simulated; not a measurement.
{"formula": "Ba5Bi2O2", "space_group": "P4/mmm", "property": "refractive index and optical absorption", "method": {"name": "r²SCAN with spin–orbit coupling, by independent particles, with the shift that would give HSE06's gap without the coupling, and without excitons, local fields or phonons", "program": "dft"}, "notes": ["Optical spectrum by independent particles, in the DFT code with r²SCAN and spin–orbit coupling, on the structure that r²SCAN+rVV10 relaxed, without excitons, local fields or phonons. Each transition is smeared by 0.1 eV, which limits how well an onset is placed.", "The remaining notes are on the crystal's structure and ground state.", "Without spin–orbit coupling, the gap in r²SCAN+rVV10 of a compound of Pb, Bi or Po can be far wider than the real one, as it is in PbTe and Bi₂Te₃.", "With spin–orbit coupling a gap in r²SCAN+rVV10 is usually too narrow, so it needn't be nearer the real one than the gap without."], "caution": "Some of these results are doubtful; see the notes after them.", "structure": {"cell": {"a": 5.362, "c": 10.604}, "sites": [["Ba", "1a", 0, 0, 0], ["Ba", "4i", 0, 0.5, 0.2801], ["Bi", "1c", 0.5, 0.5, 0], ["Bi", "1d", 0.5, 0.5, 0.5], ["O", "2g", 0, 0, 0.2409]], "relaxed_in": "r²SCAN+rVV10", "starting_structure": "a calculated one from the Alexandria database"}, "values": {"refractive_index_at_589_nm": null, "onset_of_direct_absorption_at_1_per_μm_eV": null}, "ground_state": {"method": "r²SCAN+rVV10", "program": "dft", "energy_above_hull_meV_per_atom": 42, "magnetic_order": "none"}, "notes_on_the_results": {"notes": ["Since the unshifted direct gap with the coupling is so narrow, none of the figures in these notes is given as a value.", "Every transition is moved up by 0.20 eV, which without the coupling would make the least direct gap 0.71 eV, as in HSE06. The coupling narrows r²SCAN's least direct gap by 0.50 eV, to 0.01 eV, which the shift makes 0.21 eV. The band gap is taken as 0.21 eV too, since the change in r²SCAN's would leave the one in HSE06 at 0.22 eV, above that direct gap.", "Averaged over polarisations, absorption reaches 1 per μm (10⁴ cm⁻¹) at 0.21 eV, which is at the band gap of 0.21 eV, and 10 per μm at 0.26 eV. At 589 nm (2.10 eV) it is 14 per μm.", "Some polarisation reaches 1 per μm at 0.21 eV, and at 0.34 eV all of them do, a spread of 0.13 eV. By axis, it is first reached at 0.21 eV across c and 0.34 eV along c.", "Up to 7 eV, the mean ε₂ has a peak of 9.4 at 3.1 eV.", "With the ions held, the mean permittivity is 31.79 in the static limit, for a long-wave index of 5.64 and a birefringence of 3.021. At 589 nm the mean refractive index is 3.10 (3.04 across c and 3.24 along c), with a birefringence of 0.204. That photon's energy lies above the direct gap, so the index there is the real part of a complex one, and can change fast with the wavelength. The mean index rises by 0.1967 from 656 to 486 nm, for an Abbe number of 10.7, which doesn't count, since the crystal absorbs at or near those wavelengths.", "Sunlight (AM1.5G) offers 69.0 mA/cm² above the band gap of 0.21 eV, of which a film 500 nm thick on a mirror, with no reflection at its front, absorbs 67.9. With only the radiative loss of a perfect absorber with that gap, the film's efficiency would be 1.7%.", "Without the coupling, by the same functional and shift, absorption would reach 1 per μm at 0.98 eV, which is 0.27 eV above its band gap of 0.71 eV; the spread between polarisations would be 0.13 eV; at 589 nm the absorption would be 13 per μm and the index 3.12; the film's efficiency would be 19.9%.", "The shift exceeds the unshifted direct gap with the coupling, so the strength of the absorption near the edge is uncertain. With the coupling the unshifted direct gap is under 0.15 eV. In this sum one k-point at so narrow a gap stands for its whole cell of the mesh, or is missed, so the absorption near the edge and the permittivity can be out several times over."], "on_the_method": {"known_error": "Our tests don't cover a spectrum that fails its checks."}}, "run_times": {"this_property": ["r²SCAN single point, 2 runs (9 atoms): 5 s (36 k-points) and 9 s (128 k-points) on 4 vCPUs (AMD EPYC).", "r²SCAN single point with band energies, 2 runs (9 atoms, 64 k-points): 4 s (bands at 3 k-points) and 17 s (bands at 63 k-points) on 4 vCPUs (AMD EPYC).", "HSE06 single point with band energies (9 atoms, 75 k-points, bands at 2 k-points): 73 s on 16 vCPUs (AMD EPYC).", "r²SCAN+SOC single point with band energies (9 atoms, 75 k-points, with a search for the band edges over many further k-points): 46 s on 16 vCPUs (AMD EPYC).", "r²SCAN+SOC ground state and band symmetries (9 atoms, 144 k-points): 30 s on 16 vCPUs (AMD EPYC).", "r²SCAN+SOC single point with independent-particle optics (9 atoms, 216 k-points, 5,832-point k-mesh for the optics, 156 empty bands): 22 min on 32 vCPUs (AMD EPYC).", "r²SCAN single point with independent-particle optics (9 atoms, 216 k-points, 5,832-point k-mesh for the optics, 78 empty bands): 1.9 min on 16 vCPUs (AMD EPYC).", "r²SCAN single point with independent-particle optics (9 atoms, 100 k-points, 78 empty bands): 5.8 min on 4 vCPUs (AMD EPYC).", "Together these used 13 vCPU-hours."]}}